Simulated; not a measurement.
{"formula": "Na2CdPaSe4", "space_group": "P2/m", "property": "magnetic ground state among collinear orders", "method": {"name": "r²SCAN+rVV10", "program": "dft", "known_error": "On compounds of Ce, Yb and the actinides in our tests, it told rightly whether a magnet has a net moment or is an antiferromagnet in 29 of 41, and gave moments to 30 of 43 that have no magnetic order. Its competing phases and elements may have used any of our builds. Put on one zero, their energies agreed within 0.13 meV per atom in nine of ten, but about one magnetic run in fifty ended in another state."}, "notes": ["The moments are spins alone, and a site's is that within a sphere whose radius is about 0.4 of its atom's shortest bond.", "The values with spin–orbit coupling rest on a further run, with no atom moved and the spins started along c. All the others leave it out.", "Few compounds of Pa have been made, so a missing competing phase is likelier than usual.", "A partly filled 5f shell has several states in r²SCAN, and a calculation can end in one that is up to 0.1 eV per atom above the lowest, with another gap and another ranking of the magnetic orders.", "The moments on protactinium are the spins alone, without the orbital moment, which opposes the spin and is usually as large or larger. The real moments on protactinium, and their order, may be quite different, or they may vanish.", "The fillings of the 5f orbitals in these states weren't compared, so some of the difference between them may not be a coupling of the spins.", "r²SCAN puts the filled 5f levels of protactinium too high and the empty ones too low, so the real gap may be much wider than r²SCAN's.", "With spin–orbit coupling a gap in r²SCAN+rVV10 is usually too narrow, so it needn't be nearer the real one than the gap without."], "caution": "Some of these results are doubtful; see the notes after them.", "values": {"magnetic_order": "antiferromagnetic", "kind_of_order_is_decided_in_this_method": true, "net_moment_μB_per_formula_unit": 0.0, "site_moments_μB": {"Pa": [0.98, -0.98]}, "with_spin_orbit": {"sizes_of_spin_moments_μB": {"Pa": 0.89}}, "without_it_on_the_same_k_points": {"sizes_of_spin_moments_μB": {"Pa": 0.98}}, "list_of_orders": [{"order": "parallel spins", "energy_meV_per_magnetic_atom": 0}, {"order": "spins opposed in none of the Pa–Pa pairs at 4.07 Å, none at 7.04 Å and all at 7.36 Å", "energy_meV_per_magnetic_atom": 1.3}, {"order": "spins opposed in none of the Pa–Pa pairs at 4.07 Å, all at 7.04 Å and all at 7.36 Å", "energy_meV_per_magnetic_atom": 1.3}, {"order": "spins opposed in none of the Pa–Pa pairs at 4.07 Å, all at 7.04 Å and none at 7.36 Å", "energy_meV_per_magnetic_atom": 2.4}, {"order": "spins opposed in all of the Pa–Pa pairs at 4.07 Å, none at 7.04 Å and all at 7.36 Å", "energy_meV_per_magnetic_atom": 27}, {"order": "the ground state's order (spins opposed in half of the Pa–Pa pairs at 4.07 Å, none at 7.04 Å and all at 7.36 Å)", "energy_meV_per_magnetic_atom": 76}]}, "structure": {"cell": {"a": 7.029, "b": 4.151, "c": 7.336, "beta": 109.67}, "sites": [["Na", "1a", 0, 0, 0], ["Na", "1e", 0.5, 0.5, 0], ["Cd", "1f", 0, 0.5, 0.5], ["Pa", "1g", 0.5, 0, 0.5], ["Se", "2m", 0.24, 0, 0.7265], ["Se", "2n", 0.2598, 0.5, 0.2586]], "relaxed_in": "r²SCAN+rVV10", "starting_structure": "a calculated one from the Alexandria database"}, "ground_state": {"method": "r²SCAN+rVV10", "program": "dft", "energy_above_hull_meV_per_atom": 32}, "notes_on_the_results": {"notes": ["By their coarse meshes of k-points, the list's energies can be several meV off.", "Spins are opposed in half of the Pa–Pa pairs at 4.15 Å. The spins form (012) layers 2.7 Å apart, two up and two down.", "This is the lowest state found from ten collinear starts. The list's distances and energies, per Pa, are from rougher runs with fewer k-points, on the structure relaxed from parallel spins. With the two compared states relaxed and with the full k-points, this state lies 92 meV per Pa below parallel spins. The list leaves out further states, from +28 up. In the list, the states at 0, +1.3, +2.4 and +76 are metals.", "This order ends lower than in the list, after a relaxation that strains the crystal by up to 1.9%.", "The ground state's band edges weren't searched for again with spin–orbit coupling, so its gap with that may be too wide."]}}